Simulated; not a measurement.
{"formula": "Pd2PtZn2", "space_group": "Cmmm", "property": "electric field gradients and quadrupole couplings", "method": {"name": "r²SCAN", "program": "our DFT code", "known_error": "These runs use's own PAW data, which differ from the ground state's."}, "notes": ["The gradients are for atoms at rest. Vzz is the tensor's principal value of largest size. A coupling is the size of eQVzz/h, for the isotope's tabulated quadrupole moment Q (Stone, IAEA, INDC(NDS)-0833, 2021).", "Spin–orbit coupling is left out, which can move the gradients at and beside Pt. In our tests it moved some heavy elements' by next to nothing, and Bi's in Bi₂Se₃ by over half.", "We haven't compared a gradient at Pt with measurement, so the known error doesn't cover it."], "caution": "Some of these results are doubtful; see the notes after them.", "structure": {"cell": {"a": 2.888, "b": 17.576, "c": 2.893}, "sites": [["Pd", "4i", 0, 0.1841, 0], ["Pt", "2a", 0, 0, 0], ["Zn", "4j", 0, 0.4042, 0.5]], "relaxed_in": "r²SCAN", "starting_structure": "a calculated one from the Alexandria database"}, "values": {"sites": {"Pd": {"Vzz_1e21_V_per_m2": 3.94, "asymmetry": 0.19, "isotope": "105Pd", "quadrupole_coupling_size_MHz": 62.8, "highest_NQR_line_MHz": 18.7}, "Pt": {"Vzz_1e21_V_per_m2": 11.9, "asymmetry": 0.04, "Vzz_axis": "along b"}, "Zn": {"Vzz_1e21_V_per_m2": -1.18, "asymmetry": 0.29, "isotope": "67Zn", "quadrupole_coupling_size_MHz": 3.47, "highest_NQR_line_MHz": 1.02}}}, "ground_state": {"method": "r²SCAN", "program": "our DFT code", "energy_above_hull_meV_per_atom": 90, "magnetic_order": "none"}, "notes_on_the_results": {"notes": ["By Löwdin's projections in our DFT code, Pt's d orbitals hold 9.33 electrons, and dxy + dx²−y² − (dxz + dyz)/2 − dz² is −0.04, with z along the axis of Vzz. These counts move charge from anions to cations, so they compare only between sites with like neighbours, and to about 0.03 electron. A positive imbalance makes Vzz more positive, but uneven p orbitals, which aren't counted, often outweigh it.", "The gradient at Pd and Pt is what is left of large parts that cancel. In our repeats of gradients over 0.3 × 10²¹ V/m² that passed our other checks, our DFT code's and VASP's sizes differed by over a quarter at 3 of 36 sites of Pd.", "At Pd and Zn, a coarser mesh of k-points may change the gradient by up to a quarter, or by 0.04 × 10²¹ V/m² where it is small."]}, "run_times": {"this_property": ["Our DFT code, r²SCAN single point with electric field gradients (5 atoms, 5,400 k-points): 1.7 min on 4 vCPUs (Intel Xeon).", "Our DFT code, r²SCAN single point with electric field gradients on a coarser k-mesh as a check (5 atoms, 2,750 k-points): 64 s on 4 vCPUs (Intel Xeon).", "Our DFT code, r²SCAN single point (5 atoms, 1,152 k-points): 27 s on 16 vCPUs (Intel Xeon).", "Together these used 18 vCPU-minutes."]}}